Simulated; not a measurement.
{"formula": "HfTi4Sn", "space_group": "P6/mmm", "property": "optical response and colour of a metal", "method": {"name": "r²SCAN", "program": "dft", "known_error": "In our tests on 21 metals, its reflectance near 633 nm missed the measured one by 4 percentage points in the median, but by 19 to 28 in copper, TiN and AuAl₂, and in an earlier test by 38 in VN."}, "notes": ["The spectrum is that of independent particles, without local fields or spin–orbit coupling. The free electrons' damping isn't calculated, but taken as 0.1 eV. The transitions between bands are smeared by 0.1 eV, and their lifetimes, which would smooth peaks and dips, are left out.", "A reflectance is a flat surface's at normal incidence, and the colour is that of its mirror reflection in daylight. They and ε are means over polarisations. The film is free-standing and has that mean ε, and the sunlight is AM1.5G. The sphere is far smaller than the wavelength, and a value for a range is a mean over photon energy.", "These are the figures of the magnetic order that is given, and can change much with that order. The plasma energy and colour can be far off if the moments are false.", "The lowest plasmon is taken as the first energy at which ε₁ rises through zero with an ε₂ under 2, or under 5 if that zero is sharp. The strongest peak of energy loss can lie far higher. Over 8 eV ε₁ often grazes zero, so the plasmon can be many eV wide, and another zero could have counted. Its energy hasn't been tested against measurement."], "caution": "The crystal's structure or ground state is in some doubt; see the notes after the results.", "values": {"unscreened_plasma_energy_of_free_electrons_eV": 1.66, "least_unscreened_plasma_energy_over_polarisations_eV": 1.5, "polarisation_of_plasmon_and_onset": "across c", "lowest_plasmon_eV": 17.07, "interband_onset_eV": null, "reflectance_percent": {"450 nm": 53, "550 nm": 57, "633 nm": 57, "650 nm": 57}, "permittivity_at_633_nm": {"ε1": 6.0, "ε2": 26}, "interband_ε2": {"0.5 eV": 42, "0.75 eV": 32, "1 eV": 41, "1.25 eV": 34, "1.5 eV": 31, "2 eV": 25, "3 eV": 16, "5 eV": 9.8}, "colour_CIELAB": {"L*": 80, "a*": -3, "b*": 2, "C*": 4}, "sunlight_absorbed_by_an_opaque_piece_percent": 43, "daylight_through_a_10_nm_film_percent": 17, "width_of_hyperbolic_range_eV": 0.0, "absorption_of_a_small_sphere_in_water_um2_per_um3": {"400 to 700 nm": 13, "700 to 1350 nm": 3.6}, "mean_interband_ε2_from_800_to_2500_nm": 35}, "structure": {"cell": {"a": 4.723, "c": 5.771}, "sites": [["Hf", "1a", 0, 0, 0], ["Ti", "4h", "1/3", "2/3", 0.2471], ["Sn", "1b", 0, 0, 0.5]], "relaxed_in": "r²SCAN", "starting_structure": "a calculated one from the Alexandria database"}, "ground_state": {"method": "r²SCAN", "program": "dft", "energy_above_hull_meV_per_atom": 55, "magnetic_order": "antiferromagnetic"}, "notes_on_the_results": {"notes": ["The free electrons' plasma energy is 1.66 eV (1.7 across c and 1.5 along c). The plasmon is given for light polarised across c, where the crystal conducts best. That polarisation's ε₁ first rises through zero at 0.14 eV, but with an ε₂ of 108 that is too damped to count as a plasmon. The lowest zero that is sharp, or has little loss, is the plasmon at 17.07 eV.", "Up to 8 eV, the mean ε₂ of the transitions between bands has a local peak of 41 at 1.0 eV. For light polarised across c, the ε₂ of the transitions between bands is already over 1 at 0.3 eV, the lowest energy that is looked at, so no onset is given. A clear window, in which it stays under 1 just above the plasmon, is looked for only where the plasmon lies under 5 eV.", "At 633 nm, by axis, ε is −1.5 + 24i across c and 21 + 29i along c. Depending on the polarisation, it reflects 58% across c and 55% along c, a contrast of 3 points.", "The absorption of a small sphere of it in water has no strong, clear peak between 0.5 and 5 eV, but rises to 52 μm² per μm³ by 5 eV. The sphere's plasmon needs ε₁ near −3.5 and a small ε₂.", "From 5.51 eV to 5.89 eV, ε₁ is negative for one polarisation and positive for another, and that is the widest of several such stretches. But to count as hyperbolic it has to be larger in size than ε₂ in both, and no such range is 0.05 eV wide. Within that stretch it comes nearest at 5.72 eV, where ε is −3.8 + 8.8i across c and 1.9 + 7.5i along c.", "The remaining notes are on the crystal's structure and ground state.", "Only some starts reach its moments, and DFT often gives such a metal moments that the real one lacks, so this one's may not be real."]}, "run_times": {"this_property": ["r²SCAN single point with independent-particle optics (6 atoms, 1,089 k-points, 104 bands, k·p interpolation between the k-points, spin-polarised): 2.0 min on 4 vCPUs (AMD EPYC)."]}}